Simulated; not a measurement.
{"formula": "Al2O3", "space_group": "R-3c", "property": "the elastic constants, and the bulk, shear and Young's moduli, in a hybrid", "method": {"name": "small strains in a hybrid, starting from the crystal as relaxed in r²SCANh", "program": "dft", "run_in": "r²SCANh", "as_run": ["The DFT code strained the relaxed crystal in r²SCANh. Its stresses are corrected for a coarse k-mesh by runs of r²SCAN."], "in_general": "The crystal is strained slightly along each independent direction, in the hybrid that relaxed it and its own magnetic order. Each cell's atoms are relaxed on a coarse k-mesh, and r²SCAN's change of stress on a fine one corrects for that, except in a magnetic or correlated insulator, or where a strain nearly closes r²SCAN's gap. The moduli are Hill's means at 0 K. The DFT code relaxes the crystal and each strained cell's atoms, and gives the stresses. Our own scripts combine them and fit the constants."}, "notes": ["The DFT code strained the relaxed crystal in r²SCANh. Its stresses are corrected for a coarse k-mesh by runs of r²SCAN."], "values": {"bulk_modulus_in_GPa": 263, "shear_modulus_in_GPa": 169, "Young's_modulus_in_GPa": 418}, "structure": {"cell": {"a": 4.745, "c": 12.96}, "sites": [["Al", "12c", 0, 0, 0.1481], ["O", "18e", 0.3064, 0, 0.25]], "relaxed_in": "r²SCANh", "starting_structure": "a measured one from the Crystallography Open Database"}, "notes_on_the_results": {"notes": ["Elastic constants in GPa (atoms relaxed under strains of about 1%, x along a and y in the plane of a and b): C₁₁ = 513, C₁₂ = 168, C₁₃ = 123, C₃₃ = 517, C₄₄ = 154, C₁₄ = 21.9.", "A polycrystal, by Hill's mean: bulk modulus 263 GPa, shear modulus 169 GPa, Young's modulus 418 GPa, Poisson's ratio 0.24.", "Held at the hybrid's lattice and not its own, and with its atoms relaxed, r²SCAN gives a bulk modulus of 265 GPa and a shear modulus of 169 GPa."]}, "run_times": {"this_calculation": ["r²SCAN relaxation in a fixed cell for the elastic constants (10 atoms, 6×6×6 k-mesh, 2 steps): 6 s on 4 vCPUs (AMD EPYC).", "r²SCAN relaxation in a fixed cell for the elastic constants, 4 runs (10 atoms, 6×6×6 k-mesh): from 5 s to 9 s (both of those: 5 steps) on 16 vCPUs, summing to 25 s.", "r²SCANh relaxation in a fixed cell for the elastic constants, 4 runs (10 atoms, 50 k-points, 4 steps): 23 to 35 s each on 16 vCPUs (AMD EPYC), summing to 1.8 min.", "r²SCAN single point for the elastic constants, 8 runs (10 atoms): from 2 s (50 k-points) to 4 s (6×6×6 k-mesh) on 4 vCPUs (AMD EPYC), summing to 24 s.", "Together these used 38 vCPU-minutes."]}}